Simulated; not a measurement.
{"formula": "La6CoAg2", "space_group": "P2_1/c", "property": "Bader charges", "method": {"name": "r²SCAN, with Bader's analysis of the density", "program": "our DFT code", "known_error": "In our tests on over 100 crystals, our DFT code's and VASP's mean charges of an element differed by 0.01 e in the median, and by about 0.3 e at most, in perchlorates, where our DFT code's match a calculation with all the electrons."}, "notes": ["A Bader charge is not an oxidation state: in a salt it's usually smaller, and in an alloy it also counts how the atoms share the space.", "Our own script averages the atoms' charges, and gives any maximum of the density on a bond between two like atoms of a non-metal or metalloid to those atoms.", "Electrons between the atoms, as in an electride, count as an atom's unless the density has a maximum there.", "The remaining notes are on the crystal's structure and ground state.", "r²SCAN puts the magnetic metals Cr, Fe and Co too low in energy beside many of their compounds, so one that has been made can seem unstable, most of all where that element is among its competing phases."], "structure": {"cell": {"a": 7.173, "b": 7.49, "c": 12.522, "beta": 122.26}, "sites": [["La", "4e", 0.1371, 0.02, 0.2535], ["La", "4e", 0.247, 0.7034, 0.0574], ["La", "4e", 0.3434, 0.2006, 0.0509], ["Co", "2a", 0, 0, 0], ["Ag", "4e", 0.3023, 0.0771, 0.7638]], "relaxed_in": "r²SCAN", "starting_structure": "a calculated one from the Alexandria database"}, "values": {"mean_charges_e": {"La": 0.83, "Co": -1.55, "Ag": -1.73}, "mean_basin_volumes_Å3": {"La": 31.1, "Co": 22.9, "Ag": 37.4}}, "ground_state": {"method": "r²SCAN", "program": "our DFT code", "energy_above_hull_meV_per_atom": 42, "magnetic_order": "none"}, "run_times": {"this_property": ["Our DFT code, r²SCAN single point with Bader charges (18 atoms, 168 k-points): 49 s on 16 vCPUs (AMD EPYC)."]}}